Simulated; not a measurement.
{"formula": "NaCuCrCl6", "space_group": "C2", "property": "relaxed structure and formation energy", "method": {"name": "r²SCAN+U (U = 3 eV on Cu and 1 eV on Cr)", "program": "dft", "known_error": "On oxides, oxysalts and halides of mono- and divalent Cu in our tests, each left out of the fit of its elements' energies, it missed measured formation enthalpies by 0.02 eV per atom on average. Its competing phases and elements may have used any of our builds. Put on one zero, their energies agreed within 0.13 meV per atom in nine of ten, but about one magnetic run in fifty ended in another state."}, "notes": ["A learned potential took the relaxation's first steps, and DFT finished it. No distortion of lower symmetry was looked for, except any that an order of spins or orbitals brings, so the crystal may be unstable against one.", "The hull is built from a list of measured and predicted phases of these elements, in the same method. Most of those were relaxed by a learned potential and then loosely by DFT, which in a few left the potential's cell as it was.", "The energies of the metals with a U, and of O₂, F₂ and Cl₂, each have a shift that is fitted to measured formation enthalpies.", "A label such as Cl1 counts that element's sites, in the structure's order.", "The formation energy is relative to bcc Na, Cu's fitted energy, Cr's fitted energy and Cl₂'s fitted energy.", "Our list of phases has no other structure of this formula, so none was compared.", "Its gap is called direct or indirect in the zone of the magnetic cell, which is twice as large as the crystal's primitive cell and folds its bands.", "In our tests on five chlorides and bromides, the gap in r²SCAN with a U was up to 1.5 eV too narrow.", "r²SCAN+U can choose the wrong magnetic order, or give one to a crystal that really has none.", "With a U, an order of the d orbitals can distort a crystal far more than it really does."], "caution": "Some of these results are doubtful; see the notes after them.", "structure": {"cell": {"a": 6.37, "b": 10.42, "c": 6.136, "beta": 92.88}, "sites": [["Na", "2a", 0, 0, 0], ["Cu", "2b", 0, 0.6696, 0.5], ["Cr", "2b", 0, 0.3328, 0.5], ["Cl", "4c", 0.1318, 0.5046, 0.7236], ["Cl", "4c", 0.1626, 0.1865, 0.7364], ["Cl", "4c", 0.189, 0.8249, 0.7014]], "relaxed_in": "r²SCAN+U (U = 3 eV on Cu and 1 eV on Cr)", "before_relaxation": {"source": "a calculated one from the Alexandria database", "space_group": "P312", "cell": {"a": 6.24, "c": 6.179}, "sites": [["Na", "1a", 0, 0, 0], ["Cu", "1d", "1/3", "2/3", 0.5], ["Cr", "1f", "2/3", "1/3", 0.5], ["Cl", "6l", 0.3714, 0.0126, 0.7178]]}}, "values": {"formation_energy_eV_per_atom": -1.318, "energy_above_hull_meV_per_atom": 27, "band_gap_eV": 1.26, "gap_is_direct": true, "least_direct_gap_eV": 1.26, "density_g_per_cm3": 2.87, "volume_Å3_per_atom": 22.6, "magnetic_order": "antiferromagnetic", "kind_of_order_is_decided_in_this_method": true, "net_moment_μB_per_formula_unit": 0.0, "dimensions_of_bonding": 3, "is_polar": true, "nearest_neighbours_Å": {"Cr–Cl": 2.31, "Cu–Cl": 2.33, "Na–Cl": 2.76}, "neighbours": {"Na": "6 Cl (2 at 2.76, 2 at 2.82 and 2 at 2.89 Å) [NaCl₆ octahedron, angles 84 to 102°]", "Cu": "6 Cl (4 at 2.33 and 2 at 2.66 Å) [CuCl₆ octahedron, uneven bonds, angles 80 to 95°]", "Cr": "6 Cl (2 at 2.31, 2 at 2.38 and 2 at 2.39 Å) [CrCl₆ octahedron, angles 83 to 98°]", "Cl1": "1 Cu at 2.33 Å, 1 Cr at 2.38 Å (Cu–Cl–Cr 96°) and 1 Na at 2.82 Å", "Cl2": "1 Cr at 2.31 Å, 1 Cu at 2.66 Å and 1 Na at 2.76 Å", "Cl3": "1 Cu at 2.33 Å, 1 Cr at 2.39 Å (Cu–Cl–Cr 100°) and 1 Na at 2.89 Å"}, "shortest_distances_of_other_pairs_Å": {"Cu–Cr": 3.51}, "lowest_mixture_of_other_formulas": [{"formula": "CrCl3", "space_group": "R-3", "share_of_atoms": 0.444, "formation_energy_eV_per_atom": -1.42, "structure_is_from": "the Materials Project"}, {"formula": "CuCl2", "space_group": "C2/m", "share_of_atoms": 0.333, "formation_energy_eV_per_atom": -0.75, "structure_is_from": "the Materials Project"}, {"formula": "NaCl", "space_group": "Fm-3m", "share_of_atoms": 0.222, "formation_energy_eV_per_atom": -2.086, "structure_is_from": "the Materials Project"}], "energy_above_that_mixture_meV_per_atom": 27}, "notes_on_the_results": {"notes": ["The crystal's relaxation began in space group P312 with 9 atoms in the primitive cell, and didn't keep that symmetry.", "Through its 6 Cl, Na shares corners with 6 Cu and 6 Cr. Through its 6 Cl, Cu shares edges with 3 Cr, and corners with 6 Na. Through its 6 Cl, Cr shares edges with 3 Cu, and corners with 6 Na.", "Occupations of the d shells' natural orbitals, out of 1 for each spin, with U = 1 eV on Cr and 3 eV on Cu: Cu, majority 1.00 × 4, 0.99 and minority 1.00 × 3, 0.99, 0.43; Cr, majority 0.98 × 3, 0.38, 0.36 and minority 0.26, 0.24, 0.09, 0.08 × 2.", "The electrons with a U may settle in several states, and this is the lowest that a search found in this cell. The orbitals with a U have less symmetry than the starting structure, and the atoms were free to follow."]}, "run_times": {"relaxation_and_ground_state": ["The learned potential PET-OMat, first guess at the structure, which DFT may not use (9 atoms): 9 s on 4 vCPUs (AMD EPYC).", "r²SCAN+U single point (9 atoms, 4×4×4 k-mesh, spin-polarised): 47 s on 4 vCPUs (Intel Xeon).", "r²SCAN+U search for the lowest filling of the orbitals, 3 runs (spin-polarised, light settings): from 29 s (18 atoms, 8 k-points) to 4.1 min (9 atoms, 3×3×3 k-mesh) on 4 vCPUs (Intel Xeon), summing to 5.4 min.", "r²SCAN+U single point, 25 runs: from 8 s (9 atoms, 36 k-points, light settings) to 56 s (9 atoms, 4×4×4 k-mesh, spin-polarised) on 4 vCPUs (Intel Xeon), summing to 9.2 min.", "r²SCAN+U single point, 6 runs (spin-polarised): from 9 s (18 atoms, 24 k-points, light settings) to 22 s (18 atoms, 96 k-points) on 16 vCPUs (Intel Xeon), summing to 94 s.", "r²SCAN+U relaxation, 5 runs (spin-polarised): from 14 s (9 atoms, 45 k-points, 5 steps) to 29 s (9 atoms, 5×5×5 k-mesh, 6 steps) on 16 vCPUs (Intel Xeon), summing to 1.9 min.", "r²SCAN+U single point with band energies, 2 runs (18 atoms, 96 k-points, spin-polarised): 43 s (bands at 46 k-points) and 52 s (bands at 88 k-points) on 16 vCPUs (Intel Xeon).", "Together these used 2.4 vCPU-hours."]}}